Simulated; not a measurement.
{"formula": "ZrCoSi", "space_group": "Cmcm", "property": "a calculation that gave no result", "of": {"calculation": "magnetocrystalline anisotropy", "settings": {"functional": "r2SCAN", "self-consistent": false}}, "method": {"name": "magnetocrystalline anisotropy, for the crystal as relaxed in r²SCAN", "program": "dft"}, "notes": ["The remaining notes are on the crystal's structure and ground state.", "r²SCAN puts the magnetic metals Cr, Fe and Co too low in energy beside many of their compounds, so one that has been made can seem unstable, most of all where that element is among its competing phases."], "caution": "The crystal's structure or ground state is in some doubt; see the notes after the results.", "structure": {"cell": {"a": 3.511, "b": 9.704, "c": 5.168}, "sites": [["Zr", "4c", 0, 0.2997, 0.25], ["Co", "4a", 0, 0, 0], ["Si", "4c", 0, 0.5844, 0.25]], "relaxed_in": "r²SCAN", "starting_structure": "a calculated one from the Alexandria database"}, "ground_state": {"method": "r²SCAN", "program": "dft", "energy_above_hull_meV_per_atom": 55, "magnetic_order": "antiferromagnetic"}, "notes_on_the_results": {"notes": ["The anisotropy is not settled, since the spins' response to spin–orbit coupling comes out unstable. An unstable response may be the method's fault, or the calculated collinear order may be no minimum.", "The remaining notes are on the crystal's structure and ground state.", "The crystal lies 55 meV per atom above another structure of this formula, one from the Materials Project in space group Pnma.", "DFT often gives a metal weak moments that the real one lacks, so this one's may not be real."]}, "run_times": {"this_calculation": ["r²SCAN single point with force-theorem magnetic anisotropy, stopped by an error, 3 runs (12 atoms, 252 k-points, spin-polarised): 57 s to 3.0 min each on 16 vCPUs, summing to 5.4 min."]}}